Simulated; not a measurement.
{"material": "amorphous As₃₄Te₆₆", "nominal_atomic_percent": {"As": 34.0, "Te": 66.0}, "how_its_cells_were_made": "A learned potential (a NEP) cooled 6 melts of about 100 atoms (starting temperature 1200 K) at 0.7 to 2.1 K/ps, under 0.3 GPa, and another, PET-MAD, annealed them. VASP, in r²SCAN+rVV10 without spin, then relaxed each glass's atoms and volume at 0 K. The melts were cooled under a load, which was chosen to bring six trial glasses near their measured densities. So fast a quench leaves more disorder than a real glass has, and the composition may really crystallise or unmix.", "cells": 6, "density": {"method": "The volume that VASP's r²SCAN+rVV10 gave after the learned potential's quench.", "known_error": "It was about 4% under the measured density in 32 chalcogenide glasses and films.", "g_per_cm3": 5.46}, "thermal_conductivity": {"method": "Calculated by the harmonic theory of Allen and Feldman, in r²SCAN+rVV10 without spin, by our plane-wave PAW DFT code. That relaxed each cell's atoms again at its volume, to 0.003 eV/Å, and found its force constants by perturbation theory, at 300 eV and Γ. They were interpolated to 4×4×4 wavevectors, with the long-ranged forces of the Born charges. Those forces are left out in cells 1, 2, 5 and 6, where the filled and empty levels at that k-point, which may be a defect's, lie within 0.5 eV, and the levels there are smeared by 0.05 eV. A mode's diffusivity sums its couplings to the others by the heat flux, and we gave that sum's delta function a Gaussian's standard deviation of 0.28 to 0.29 meV, which is four spacings of the lower half of the modes. The modes have Bose–Einstein statistics, and the structure is frozen at every temperature. Anharmonicity, the long free paths of sound waves, any electrons' heat and a film's interfaces are left out.", "known_error": "It usually reads low, and it failed its check on changes. For about 35 chalcogenide glasses and films at room temperature, it gave a median of about 0.75 of the measured value, and 0.6 to 1.15 for eight in ten. Most bulk selenides read about 0.7, as did Ge₂Sb₂Te₅, the best-measured film, while one laboratory's films and two Te-rich glasses mostly read high. It followed the changes among bulk Ge–Ga–Se glasses, but among like tellurides it did worse than assuming none. Other temperatures are unchecked, and many such glasses soften or crystallise below 600 K.", "numerical_tests": "In tests on about ten chalcogenide cells, another k-point moved the value at 300 K by up to 4%, and the recommended 500 eV by about 1% at most. Leaving out the Born charges' forces lowered it by 2 to 6%. VASP's force constants, with our own sum, gave 7% more in one cell. Twice the atoms moved GeSe₂'s by −1 ± 3%.", "cautions": ["Some of these results are doubtful; see the notes after them."], "at_300_k_w_per_m_k": 0.131, "its_standard_error_over_the_cells": 0.005, "by_cell_at_300_k_w_per_m_k": {"1": 0.132, "2": 0.125, "3": 0.153, "4": 0.127, "5": 0.126, "6": 0.123}, "thermal_diffusivity_at_300_k_mm2_per_s": 0.109, "by_temperature_w_per_m_k": {"100 K": 0.124, "150 K": 0.128, "200 K": 0.13, "250 K": 0.131, "300 K": 0.131, "400 K": 0.132, "500 K": 0.132, "600 K": 0.132}, "notes_on_the_results": {"cautions": ["In cells 3 and 4, some interpolated modes away from Γ are imaginary, and are left out."]}}, "minimum_thermal_conductivity": {"method": "Cahill and Pohl's formula, for comparison, with the speeds of sound from Voigt's averages of VASP's r²SCAN+rVV10 elastic constants. For those a learned potential proposed how the ions follow a strain.", "known_error": "It reads high. For about 35 chalcogenides, the value at 300 K was a median 1.3 times the measured one, and 1.1 to 2.1 for eight in ten. Such cells' Young's moduli average about 14% under the measured ones, so the speeds are probably a little low.", "longitudinal_and_transverse_speeds_km_per_s": [2.18, 1.18], "at_300_k_w_per_m_k": 0.24, "at_high_temperature_w_per_m_k": 0.24}, "thermodynamics": {"method": "Our harmonic sums over the same r²SCAN+rVV10 modes of our DFT code, at constant volume.", "known_error": "They weren't checked against measurements. They leave out anharmonicity, expansion, the glass transition and the configurational entropy.", "heat_capacity_j_per_g_k": {"100 K": 0.182, "150 K": 0.204, "200 K": 0.213, "250 K": 0.218, "300 K": 0.221, "400 K": 0.224, "500 K": 0.225, "600 K": 0.226}, "vibrational_entropy_at_300_k_j_per_k_and_mole_of_atoms": 48.0, "zero_point_energy_mev_per_atom": 19.7}, "vibrations": {"method": "Our sums over the same harmonic r²SCAN+rVV10 modes and Allen–Feldman diffusivities of our DFT code, with the cells pooled. A participation ratio is 1 where all atoms share a mode's energy equally.", "known_error": "They weren't checked against measurements. In four cells of various glasses, VASP's wavenumbers agreed within about 5 cm⁻¹ (root mean square). So small a cell describes the lowest band poorly, and overstates a localised mode's participation ratio.", "columns": ["per cent of the modes", "their mean diffusivity in mm²/s", "per cent of the conductivity at 300 K", "their mean participation ratio at Γ", "per cent of the infrared intensity at Γ, by the Born charges of cells 3 and 4"], "by_wavenumber_per_cm": {"0 to 20": [3.8, 0.425, 15.3, 0.4, 1.4], "20 to 40": [12.6, 0.249, 29.6, 0.45, 6.1], "40 to 60": [15.0, 0.173, 24.5, 0.45, 11.7], "60 to 80": [14.8, 0.119, 16.5, 0.42, 15.0], "80 to 100": [10.6, 0.073, 7.2, 0.32, 16.7], "100 to 120": [5.7, 0.032, 1.7, 0.18, 7.4], "120 to 140": [3.9, 0.023, 0.8, 0.1, 10.5], "140 to 160": [6.9, 0.021, 1.3, 0.11, 11.5], "160 to 180": [7.0, 0.017, 1.1, 0.12, 7.4], "180 to 200": [8.9, 0.017, 1.3, 0.12, 6.4], "200 to 220": [6.6, 0.01, 0.6, 0.08, 4.3], "220 to 240": [3.1, 0.004, 0.1, 0.05, 1.4], "240 to 260": [1.2, 0.001, 0.0, 0.03, 0.2]}}, "notes_on_the_results": {"remarks": ["1 of the 6 melts showed Bragg peaks at first, and ended amorphous only when cooled again, faster."]}, "run_times": ["r²SCAN+rVV10 relaxation, perturbation theory and Allen–Feldman sums in our DFT code, 4 runs (100 atoms): 2,801 to 3,297 s each on 16 vCPUs (AMD EPYC).", "r²SCAN+rVV10 relaxation, perturbation theory with a field and Allen–Feldman sums in our DFT code, 2 runs (100 atoms): 3,554 to 3,613 s each on 16 vCPUs (AMD EPYC)."]}